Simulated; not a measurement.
{"formula": "Ba4PtO6", "space_group": "R-3c", "property": "Seebeck coefficient against doping and temperature", "of": {"carriers": "holes"}, "method": {"name": "Boltzmann equation at a constant relaxation time, on r²SCAN's bands with spin–orbit coupling", "program": "The DFT code and BoltzTraP2 26.3.1", "known_error": "In our only tests with gaps over 1 eV in r²SCAN, on three oxides and TiCoSb, whose gaps reach 2.2 eV, it fell short of all 14 measured coefficients, typically by a third."}, "notes": ["BoltzTraP2 interpolated the bands from 113 k-points that symmetry leaves distinct, and misses further points near the edges by about 2 meV.", "Each mass is that of one parabolic band with as many holes and the same conductivity or Seebeck coefficient.", "The values without an axis are for grains of all orientations side by side.", "While one sign of carrier conducts, the coefficient depends on how the relaxation time changes with energy, and not on its length. The second set of values has scattering in proportion to the density of states, which in doped crystals missed measurements by more, nearly always falling short, and sometimes had the wrong sign.", "The highest power factor is sought among the dopings of 10¹⁷ to 10²¹ per cm³ that give the coefficient the carriers' own sign, and leave the Fermi level within 0.5 eV of the gap.", "Doping only moves the Fermi level in the static crystal's bands, which is crude at 10²¹ per cm³. Phonon drag and polarons are left out, and whether the crystal can be so doped or so heated isn't calculated.", "The remaining notes are on the crystal's structure and ground state.", "In our tests on compounds of Rh, Ir, Pd, Pt or Au with oxygen or a halogen, the gap in r²SCAN was typically 30 to 50% narrower than HSE06's, which may itself be too wide."], "values": {"net_doping_per_cm3": [1e+18, 1e+19, 1e+20, 1e+21], "seebeck_coefficient_microvolt_per_K": {"300 K": [608, 411, 224, 82], "600 K": [714, 516, 320, 135], "900 K": [767, 569, 371, 180]}, "seebeck_coefficient_with_scattering_by_density_of_states_microvolt_per_K": {"300 K": [526, 329, 141, -11], "600 K": [640, 442, 245, 62], "900 K": [701, 503, 306, 116]}, "seebeck_coefficient_by_axis_microvolt_per_K": {"a": {"300 K": [586, 389, 200, 51], "600 K": [693, 495, 298, 117], "900 K": [756, 558, 361, 175]}, "c": {"300 K": [627, 430, 244, 100], "600 K": [728, 530, 333, 144], "900 K": [773, 575, 377, 182]}}, "conductivity_over_relaxation_time_1e18_per_ohm_m_s": {"300 K": [0.0085, 0.084, 0.76, 4.2], "600 K": [0.0038, 0.038, 0.36, 2.7], "900 K": [0.0024, 0.024, 0.23, 2.0]}, "conductivity_over_relaxation_time_by_axis_1e18_per_ohm_m_s": {"a": {"300 K": [0.0061, 0.06, 0.53, 2.2], "600 K": [0.0022, 0.022, 0.21, 1.4], "900 K": [0.0013, 0.013, 0.13, 1.0]}, "c": {"300 K": [0.013, 0.13, 1.2, 8.3], "600 K": [0.0069, 0.069, 0.67, 5.3], "900 K": [0.0046, 0.046, 0.45, 3.8]}}, "fermi_level_below_the_valence_band_top_eV": {"300 K": [-0.12, -0.06, 0.0, 0.09], "600 K": [-0.33, -0.21, -0.09, 0.05], "900 K": [-0.55, -0.37, -0.19, 0.0]}, "conductivity_mass_in_electron_masses": {"300 K": [3.3, 3.3, 3.7, 6.6], "600 K": [7.4, 7.4, 7.7, 11], "900 K": [12, 12, 12, 14]}, "seebeck_mass_in_electron_masses": {"300 K": [2.4, 2.4, 2.5, 2.9], "600 K": [2.8, 2.8, 2.8, 2.6], "900 K": [2.8, 2.8, 2.8, 2.7]}, "highest_power_factor_over_relaxation_time_1e10_W_per_m_K2_s": {"300 K": 4.3, "600 K": 5.6, "900 K": 6.3}, "doping_at_that_power_factor_per_cm3": {"300 K": 3e+20, "600 K": 5e+20, "900 K": 9e+20}, "seebeck_coefficient_at_that_power_factor_microvolt_per_K": {"300 K": 160, "600 K": 191, "900 K": 192}, "gap_of_these_bands_eV": 2.22}, "structure": {"cell": {"a": 10.244, "c": 12.706}, "sites": [["Ba", "6a", 0, 0, 0.25], ["Ba", "18e", 0.3689, 0, 0.25], ["Pt", "6b", 0, 0, 0], ["O", "36f", 0.0217, 0.1769, 0.4057]], "relaxed_in": "r²SCAN", "starting_structure": "a measured one from the Crystallography Open Database"}, "ground_state": {"method": "r²SCAN", "program": "dft", "energy_above_hull_meV_per_atom": 0, "magnetic_order": "none"}, "notes_on_the_results": {"notes": ["The bands have a gap of 2.22 eV, against a gap of 2.21 eV without spin–orbit coupling.", "Within 0.3 eV of their top, the valence bands have maxima at Γ (one valley), at the zone-boundary point k = (0, 0, 1.5) (one valley, 0.19 eV lower) and at Γ (one valley, 0.27 eV lower). Here k is in the reciprocal axes of the conventional cell. Valleys with a barrier of under 15 meV between them count as one."]}, "run_times": {"this_property": ["r²SCAN+SOC single point with band energies, 2 runs (22 atoms, 32 k-points): 3 s (bands at 16 k-points) and 4 s (bands at 22 k-points) on one H100 GPU.", "r²SCAN+SOC single point with band energies (22 atoms, 32 k-points, bands at 107 k-points): 75 s on 16 vCPUs (AMD EPYC).", "BoltzTraP2, band interpolation and Boltzmann transport (22 atoms, 13 bands, 113 irreducible k-points): 5 s on 4 vCPUs (Intel Xeon).", "BoltzTraP2, band interpolation and search for valleys (22 atoms, 13 bands, 113 irreducible k-points): 3 s on 4 vCPUs (AMD EPYC).", "Together these used 21 vCPU-minutes and 7 s of an H100."]}}